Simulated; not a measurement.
{"material": "amorphous Ta₆₂Hf₁₇Ge₁₁Si₁₀ oxide", "nominal_atomic_percent": {"Ge": 3.32, "Hf": 5.14, "O": 69.79, "Si": 3.02, "Ta": 18.73}, "how_its_cells_were_made": "The learned potential PET-MAD-S 1.6 cooled 6 melts of about 98 atoms (starting temperature 4100 to 4400 K) at 89 to 98 K/ps, with its pressure corrected to DFT's, to 45% of their starting temperature, and then to 300 K in a few ps. VASP, in r²SCAN+rVV10 without spin, then relaxed each glass's atoms and volume at 0 K. Springs kept the hot anions from pairing. So fast a quench leaves more disorder than a real glass has, and the composition may really crystallise or unmix.", "cell": "Number 6 of 6. One cell's values scatter about the glass's.", "atoms_in_the_cell": {"Ge": 4, "Hf": 5, "O": 69, "Si": 3, "Ta": 18}, "structure": {"method": "A learned potential's quench, last relaxed in r²SCAN+rVV10 by our DFT code.", "cubic_cell_side_angstrom": 11.054, "positions_angstrom": {"Ge": [[7.11, 8.72, 7.49], [5.01, 10.45, 6.22], [6.01, 5.27, 1.18], [3.33, 3.68, 2.96]], "Hf": [[0.94, 7.48, 10.24], [1.11, 1.05, 3.36], [6.09, 7.14, 9.92], [3.08, 1.94, 9.07], [3.55, 7.8, 7.88]], "O": [[4.77, 8.68, 10.34], [6.36, 4.14, 10.98], [9.85, 8.95, 4.7], [8.61, 10.87, 9.59], [7.45, 8.1, 3.76], [10.94, 10.58, 8.28], [6.74, 2.72, 4.29], [7.49, 7.39, 6.36], [3.04, 1.82, 2.54], [10.6, 7.67, 8.54], [0.93, 4.84, 6.29], [6.83, 5.72, 8.64], [7.42, 1.54, 0.05], [7.53, 6.42, 0.25], [8.86, 9.49, 7.1], [0.17, 10.17, 2.63], [7.26, 5.18, 2.43], [2.04, 8.78, 8.87], [10.15, 4.46, 1.11], [2.28, 0.24, 9.6], [5.01, 6.6, 0.64], [4.97, 1.46, 8.93], [7.65, 10.93, 4.74], [4.85, 1.66, 0.6], [5.28, 9.53, 4.75], [1.64, 5.56, 10.75], [9.7, 2.27, 9.78], [10.34, 6.65, 10.97], [2.15, 10.59, 4.1], [2.2, 8.24, 0.48], [2.7, 3.71, 7.84], [1.49, 2.55, 4.61], [8.79, 1.27, 6.92], [10.94, 2.52, 7.17], [1.11, 9.44, 6.34], [4.97, 1.08, 5.76], [5.75, 9.22, 1.84], [9.72, 6.26, 3.19], [5.08, 6.14, 4.14], [1.57, 3.08, 10.1], [3.34, 7.19, 6.06], [10.54, 9.21, 10.7], [7.34, 2.79, 8.78], [7.79, 8.38, 9.13], [1.74, 6.33, 8.36], [4.1, 3.62, 10.01], [2.66, 5.03, 3.95], [10.7, 0.41, 4.82], [9.94, 6.57, 6.1], [1.42, 7.66, 4.16], [3.64, 7.81, 2.72], [2.21, 4.13, 1.68], [8.49, 4.14, 6.77], [5.54, 7.93, 7.95], [4.33, 3.11, 4.38], [4.14, 6.25, 9.19], [9.24, 8.09, 1.65], [3.56, 10.53, 1.43], [10.2, 4.69, 8.5], [9.81, 0.53, 0.66], [3.64, 9.87, 7.18], [6.45, 10.31, 7.2], [0.51, 2.06, 1.69], [5.34, 0.77, 3.11], [4.96, 4.24, 2.33], [5.75, 4.62, 6.11], [8.19, 10.38, 2.33], [2.26, 1.25, 7.24], [7.73, 5.54, 4.81]], "Si": [[8.87, 1.1, 10.55], [5.39, 1.84, 4.41], [4.23, 0.88, 1.84]], "Ta": [[11.01, 5.96, 7.51], [3.26, 6.76, 4.22], [9.62, 9.37, 9.01], [9.16, 6.19, 1.24], [1.44, 3.02, 6.43], [6.65, 9.72, 3.34], [2.84, 4.88, 9.44], [7.17, 5.46, 6.86], [0.73, 3.59, 0.7], [6.01, 2.45, 10.2], [0.78, 9.33, 4.54], [9.79, 9.88, 1.49], [6.19, 4.62, 4.08], [1.75, 10.48, 7.97], [3.97, 8.68, 1.01], [8.92, 7.16, 4.57], [9.14, 10.89, 5.76], [9.09, 2.83, 8.02]]}}, "density": {"method": "The volume that VASP's r²SCAN+rVV10 gave after the learned potential's quench.", "known_error": "It was 4% from the measured density (root mean square) in 45 oxide glasses and dense films.", "g_per_cm3": 6.92}, "thermal_conductivity": {"method": "Calculated by the harmonic theory of Allen and Feldman, in r²SCAN+rVV10 without spin, by our plane-wave PAW DFT code. That relaxed the cell's atoms again at its volume, to 0.003 eV/Å, and found its force constants by perturbation theory, at 500 eV and Γ. They were interpolated to 4×4×4 wavevectors, with the long-ranged forces of the Born charges. A mode's diffusivity sums its couplings to the others by the heat flux, and we gave that sum's delta function a Gaussian's standard deviation of 1.2 meV, which is four spacings of the lower half of the modes. The modes have Bose–Einstein statistics, and the structure is frozen at every temperature. Anharmonicity, the long free paths of sound waves, any electrons' heat and a film's interfaces are left out.", "known_error": "It usually reads low, and it failed its check on films. For about 55 bulk oxide glasses at room temperature, it gave a median 0.8 of the measured value, and 0.65 to 1.1 for eight in ten. About a quarter of those were measured as diffusivities, which we multiplied by our own heat capacities. For 19 oxide and nitride films the median was 0.8 too, but that range was 0.5 to 1.6, and it predicted the changes between one laboratory's films no better than assuming none. In–Zn and In–Ga–Zn oxides read 0.45 to 0.75, and no oxide of Hf or Zr could be checked. Other temperatures are nearly unchecked, and the cold values can be much lower still, as Si₃N₄'s was at 100 K.", "at_300_k_w_per_m_k": 0.665, "along_x_y_and_z_at_300_k_w_per_m_k": [0.657, 0.696, 0.642], "by_temperature_w_per_m_k": {"100 K": 0.352, "150 K": 0.471, "200 K": 0.556, "250 K": 0.618, "300 K": 0.665, "400 K": 0.728, "500 K": 0.765, "600 K": 0.788}}, "dielectric_response": {"method": "Perturbation theory in r²SCAN+rVV10 by our DFT code, on a shifted 2×2×2 mesh, with the ions' part from the harmonic modes at Γ. One soft mode can dominate that part in a cell.", "known_error": "These weren't themselves checked against measurements. In 356 oxide cells both constants were a median 2% above those of a method in VASP, whose static constant erred by about 25% against measured oxides. That one was 1.6 to 1.8 times too high for five of nine films with much La or Zr, and only 0.4 to 0.6 of the four highest measured constants, those of Nb₂O₅, SrTa₂O₆, LaLuO₃ and a bismuth borate.", "electronic_dielectric_constant": 3.92, "static_dielectric_constant": 15.2, "mean_born_charges_e": {"Ge": 3.91, "Hf": 5.19, "O": -2.34, "Si": 3.77, "Ta": 6.01}}, "run_times": ["r²SCAN+rVV10 relaxation, perturbation theory with a field and Allen–Feldman sums in our DFT code (99 atoms): 611 s on 16 vCPUs (AMD EPYC)."]}